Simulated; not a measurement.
{"formula": "NiSc7I12", "space_group": "R-3", "property": "refractive index and optical absorption", "method": {"name": "r²SCAN+rVV10 by independent particles, moved to HSE06's gap, without excitons, local fields, phonons or spin–orbit coupling", "program": "dft", "known_error": "We have no test on magnets, and in our tests on 54 other crystals with direct gaps over 1.2 eV, it missed the refractive index measured below the gap by 3% on average."}, "notes": ["The onsets share the error of HSE06's gap. We have no test on such magnets, and in our tests on 44 magnetic insulators of 3d metals HSE06 missed the measured gap by 0.7 eV on average.", "The remaining notes are on the crystal's structure and ground state.", "Without a U, the gap in r²SCAN+rVV10 of a compound with moments on an open d shell can be several times too narrow.", "r²SCAN+rVV10 can choose the wrong magnetic order, or give one to a crystal that really has none."], "caution": "Some of these results are doubtful; see the notes after them.", "structure": {"cell": {"a": 14.834, "c": 10.084}, "sites": [["Ni", "3a", 0, 0, 0], ["Sc", "3b", 0, 0, 0.5], ["Sc", "18f", 0.0432, 0.1525, 0.8606], ["I", "18f", 0.0225, 0.5865, 0.6621], ["I", "18f", 0.0527, 0.1822, 0.3344]], "relaxed_in": "r²SCAN+rVV10", "starting_structure": "a calculated one from the Materials Cloud three-dimensional crystals database, as copied in the data set Massive Atomic Diversity"}, "values": {"refractive_index_at_long_wavelengths": 2.77, "electronic_permittivity": 7.67, "refractive_index_at_589_nm": 2.08, "refractive_index_at_589_nm_by_polarisation": {"across c": 2.28, "along c": 1.59}, "birefringence_at_long_wavelengths": 0.253, "birefringence_at_589_nm": 0.705, "abbe_number": null, "onset_of_direct_absorption_at_1_per_μm_eV": 0.97, "onset_above_band_gap_eV": 0.04, "onset_of_direct_absorption_at_10_per_μm_eV": 1.36, "direct_absorption_at_589_nm_per_μm": 23, "efficiency_of_an_ideal_solar_cell_0.5_μm_thick_by_direct_absorption_percent": 29.6}, "ground_state": {"method": "r²SCAN+rVV10", "program": "dft", "energy_above_hull_meV_per_atom": 0, "magnetic_order": "antiferromagnetic", "kind_of_order_is_decided_in_this_method": false}, "notes_on_the_results": {"notes": ["Every transition is moved up by 0.62 eV, which makes the least direct gap 0.96 eV, as in HSE06. The band gap in HSE06 is 0.93 eV, and without phonons nothing is absorbed between the two.", "The transition across r²SCAN+rVV10's least direct gap is forbidden or nearly so: its Kane energy 2|p|²/m is under 0.01 eV. The first transition at that point whose mean Kane energy is 1 eV or more lies 2.72 eV higher.", "The polarisations' onsets lie close together: their spread, from where one reaches 1 per μm to where all do, is 0.04 eV.", "Up to 8 eV, the mean ε₂, smoothed by 0.1 eV, has peaks of 4.9 at 2.0 eV, 3.0 at 2.7 eV, 4.5 at 3.5 eV and 7.5 at 4.8 eV.", "Light of 589 nm lies above the direct gap, so the index there is the real part of a complex one, which we haven't tested and which can change fast with the wavelength. The mean index doesn't rise from 656 nm to 486, where it is 2.74 and 2.62, so it has no Abbe number.", "Sunlight (AM1.5G) offers 51.7 mA/cm² above the band gap of 0.93 eV, of which a film 500 nm thick on a mirror, with no reflection at its front, absorbs 49.7. With only the radiative loss of a perfect absorber with that gap, a film's efficiency would be 29.6%. That is as uncertain as the absorption near the edge.", "The shift exceeds the gap that it corrects, so the strength of the absorption near the edge is uncertain. Where that absorption is strong, the index is uncertain too, even at long wavelengths. In a magnet one shift for all transitions is crude, and those within an ion's own shell, which colour many such crystals, are missing. If p, d or f levels of I form a band edge, spin–orbit coupling mixes them, which can brighten a weak or forbidden transition, though not one that parity forbids.", "The order of its spins splits polarisations that the given structure makes alike, so the spread of the onsets is unsure, and the birefringence may owe something to that order.", "The remaining notes are on the crystal's structure and ground state.", "The magnetic order is undecided, since the lowest states are too close to rank with confidence. The spins lie 9.2 Å or more apart and hardly couple, so they would be paramagnetic at all but the lowest temperatures.", "The ground state's band edges weren't searched for again with spin–orbit coupling, so its gap with that may be too wide."]}, "run_times": {"this_property": ["HSE06 single point with band energies, 2 runs (40 atoms, 4 k-points, spin-polarised): 2.4 min (bands at 3 k-points) and 5.2 min (bands at 8 k-points) on 32 vCPUs (AMD EPYC).", "PBEsol+U single point (40 atoms, 4 k-points, spin-polarised): 39 s on 4 vCPUs (Intel Xeon Platinum 8488C).", "HSE06 single point (40 atoms, 4 k-points, spin-polarised): 43 min on 32 vCPUs (AMD EPYC).", "r²SCAN+rVV10 single point with independent-particle optics (40 atoms, 32 k-points, 599 bands, k·p interpolation between the k-points, spin-polarised): 9.1 min on 16 vCPUs (AMD EPYC).", "r²SCAN+rVV10 single point with independent-particle optics (40 atoms, 32 k-points, 1 k-point for the optics, 132 empty bands, spin-polarised): 6.9 min on 16 vCPUs (AMD EPYC).", "Together these used 32 vCPU-hours."]}}